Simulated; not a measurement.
{"formula": "Cs2LiPaSe4", "space_group": "P2/m", "property": "electric field gradients and quadrupole couplings", "method": {"name": "r²SCAN+rVV10", "program": "dft", "known_error": "In our tests on 74 crystals, 83 quadrupole couplings of various elements lay typically 10% from the measured ones, and within 25% four times in five, though small ones can be far off."}, "notes": ["The gradients are for atoms at rest. Vzz is the tensor's principal value of largest size. A coupling is the size of eQVzz/h, for the isotope's tabulated quadrupole moment Q (Stone, IAEA, INDC(NDS)-0833, 2021). A site's number counts its element's sites in the structure's order. The gradients are calculated with harder PAW data than usual, which can change the gradients at elements other than Pa by about a tenth.", "Spin–orbit coupling is left out, which can move the gradients at and beside Pa. In our tests it moved some heavy elements' by next to nothing, and Bi's in Bi₂Se₃ by over half.", "The remaining notes are on the crystal's structure and ground state.", "Few compounds of Pa have been made, so a missing competing phase is likelier than usual.", "The gap in r²SCAN+rVV10 is typically 20 to 30% too narrow, by our tests.", "With spin–orbit coupling a gap in r²SCAN+rVV10 is usually too narrow, so it needn't be nearer the real one than the gap without."], "caution": "Some of these results are doubtful; see the notes after them.", "values": {"sites": {"Cs1": {"Vzz_1e21_V_per_m2": -14.9, "asymmetry": 0.03, "isotope": "133Cs", "quadrupole_coupling_size_MHz": 1.24, "highest_NQR_line_MHz": 0.265}, "Cs2": {"Vzz_1e21_V_per_m2": -17.6, "asymmetry": 0.31, "isotope": "133Cs", "quadrupole_coupling_size_MHz": 1.46, "highest_NQR_line_MHz": 0.309}, "Li": {"Vzz_1e21_V_per_m2": 0.022, "asymmetry": 0.51, "isotope": "7Li", "quadrupole_coupling_size_MHz": 0.021, "highest_NQR_line_MHz": 0.011}, "Pa": {"Vzz_1e21_V_per_m2": -24.7, "asymmetry": 0.99}, "Se1": {"Vzz_1e21_V_per_m2": 2.8, "asymmetry": 0.9}, "Se2": {"Vzz_1e21_V_per_m2": -4.93, "asymmetry": 0.16}}}, "structure": {"cell": {"a": 7.059, "b": 4.309, "c": 8.594, "beta": 106.63}, "sites": [["Cs", "1a", 0, 0, 0], ["Cs", "1e", 0.5, 0.5, 0], ["Li", "1f", 0, 0.5, 0.5], ["Pa", "1g", 0.5, 0, 0.5], ["Se", "2m", 0.2483, 0, 0.6827], ["Se", "2n", 0.2776, 0.5, 0.3186]], "relaxed_in": "r²SCAN+rVV10", "starting_structure": "a calculated one from the Alexandria database"}, "ground_state": {"method": "r²SCAN+rVV10", "program": "dft", "energy_above_hull_meV_per_atom": 31, "magnetic_order": "none"}, "notes_on_the_results": {"notes": ["Where the asymmetry is near 1, Vzz's sign and axis say little."]}, "run_times": {"this_property": ["r²SCAN+rVV10 single point with electric field gradients (8 atoms, 144 k-points, 800 eV cutoff): 2.8 min on 4 vCPUs (Intel Xeon)."]}}